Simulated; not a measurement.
{"formula": "ScPd2AuZn2", "space_group": "P-3m1", "property": "relaxed structure and formation energy", "method": {"name": "r²SCAN", "program": "dft", "known_error": "On alloys and other crystals with few anions or none in our tests, it missed measured formation enthalpies by 0.05 eV per atom and volumes by 1.5% on average. Its competing phases and elements may have used any of our builds. Put on one zero, their energies agreed within 0.13 meV per atom in nine of ten, but about one magnetic run in fifty ended in another state."}, "notes": ["A learned potential took the relaxation's first steps, and DFT finished it. No distortion of lower symmetry was looked for, except any that an order of spins or orbitals brings, so the crystal may be unstable against one.", "The values with spin–orbit coupling rest on a further run, with no atom moved. All the others leave it out.", "The hull is built from a list of measured and predicted phases of these elements, in the same method. Most of those were relaxed by a learned potential and then loosely by DFT, which in a few left the potential's cell as it was.", "In our tests the cohesive energies of 22 transition metals missed by 0.4 eV per atom on average, and a compound carries its elements' errors in proportion.", "The states at the Fermi level are averaged over about 0.1 eV.", "The formation energy is relative to hcp Sc (ferromagnetic in r²SCAN, unlike the real metal; the moments lower that metal by about 40 meV per Sc atom), fcc Pd (ferromagnetic in r²SCAN, unlike the real metal; the moments lower that metal by about 10 meV per Pd atom), fcc Au and hcp Zn.", "Our list of phases has no other structure of this formula, so none was compared."], "structure": {"cell": {"a": 4.43, "c": 5.545}, "sites": [["Sc", "1a", 0, 0, 0], ["Pd", "2d", "1/3", "2/3", 0.1797], ["Au", "1b", 0, 0, 0.5], ["Zn", "2d", "1/3", "2/3", 0.6765]], "relaxed_in": "r²SCAN", "before_relaxation": {"source": "a calculated one from the Alexandria database", "space_group": "P-3m1", "cell": {"a": 4.47, "c": 5.612}, "sites": [["Sc", "1a", 0, 0, 0], ["Pd", "2d", "1/3", "2/3", 0.1745], ["Au", "1b", 0, 0, 0.5], ["Zn", "2d", "1/3", "2/3", 0.6753]]}}, "values": {"formation_energy_eV_per_atom": -0.613, "energy_above_hull_meV_per_atom": 89, "cohesive_energy_eV_per_atom": 3.71, "band_gap_eV": 0.0, "states_at_fermi_level_per_eV_per_atom": 0.46, "unenhanced_sommerfeld_coefficient_mJ_per_K2_per_mol_of_atoms": 1.09, "density_g_per_cm3": 10.32, "volume_Å3_per_atom": 15.71, "magnetic_order": "none", "formation_energy_with_spin_orbit_eV_per_atom": -0.618, "band_gap_with_spin_orbit_eV": 0.0, "states_at_fermi_level_with_spin_orbit_per_eV_per_atom": 0.47, "dimensions_of_bonding": 3, "is_polar": false, "nearest_neighbours_Å": {"Pd–Zn": 2.68, "Au–Zn": 2.74, "Sc–Pd": 2.74}, "neighbours": {"Sc": "6 Pd at 2.74 Å, 2 Au at 2.77 Å and 6 Zn at 3.12 Å", "Pd": "5 Zn (3 at 2.68, 1 at 2.76 and 1 at 2.79 Å), 3 Sc at 2.74 Å and 3 Au at 3.11 Å", "Au": "6 Zn at 2.74 Å, 2 Sc at 2.77 Å and 6 Pd at 3.11 Å", "Zn": "5 Pd (3 at 2.68, 1 at 2.76 and 1 at 2.79 Å), 3 Au at 2.74 Å and 3 Sc at 3.12 Å"}, "shortest_distances_of_other_pairs_Å": {"Zn–Zn": 3.22, "Pd–Pd": 3.24}, "lowest_mixture_of_other_formulas": [{"formula": "PdZn", "space_group": "P4/mmm", "share_of_atoms": 0.444, "formation_energy_eV_per_atom": -0.596, "structure_is_from": "the Materials Project"}, {"formula": "ScPd2Zn", "space_group": "I4/mmm", "share_of_atoms": 0.222, "formation_energy_eV_per_atom": -0.81, "structure_is_from": "OQMD"}, {"formula": "ScAu2", "space_group": "I4/mmm", "share_of_atoms": 0.167, "formation_energy_eV_per_atom": -0.874, "structure_is_from": "the Materials Project"}, {"formula": "ScAuZn", "space_group": "P-62m", "share_of_atoms": 0.167, "formation_energy_eV_per_atom": -0.669, "structure_is_from": "OQMD"}], "energy_above_that_mixture_meV_per_atom": 89}, "notes_on_the_results": {"notes": ["No lower state came from starting with parallel or opposed spins."]}, "run_times": {"relaxation_and_ground_state": ["The learned potential PET-MAD, first guess at the structure, which DFT may not use (6 atoms): 16 s on 4 vCPUs (AMD EPYC).", "r²SCAN single point, 9 runs: from 4 s (6 atoms, 448 k-points, light settings) to 11 s (6 atoms, 972 k-points) on 4 vCPUs (AMD EPYC), summing to 61 s.", "r²SCAN single point, 2 runs (12 atoms, spin-polarised, light settings): 11 s (256 k-points) and 11 s (224 k-points) on 16 vCPUs (AMD EPYC).", "r²SCAN relaxation (6 atoms, 525 k-points, 5 steps): 23 s on 4 vCPUs (AMD EPYC).", "r²SCAN relaxation (6 atoms, 972 k-points, 4 steps): 7 s on 16 vCPUs (AMD EPYC).", "r²SCAN single point with band energies (6 atoms, 525 k-points, bands at 231 k-points): 17 s on 4 vCPUs (AMD EPYC).", "r²SCAN single point with density of states (6 atoms, 243 k-points, 1,944-point k-mesh for the density of states): 10 s on 4 vCPUs (AMD EPYC).", "r²SCAN+SOC single point with density of states (6 atoms, 243 k-points, 1,944-point k-mesh for the density of states): 16 s on 16 vCPUs (Intel Xeon).", "Together these used 20 vCPU-minutes."]}}